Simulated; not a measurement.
{"material": "Ru₂B₃ on diamond(110)", "family": "contacts to diamond", "design": {"semiconductor": "diamond", "face": "(110)", "contact": "Ru2B3", "termination": null}, "name": "Ru₂B₃ on diamond(110)", "semiconductor": "diamond", "semiconductor_face": "(110)", "contact": "Ru2B3", "contact_structure": "relaxed from COD 1510952", "contact_space_group": "P6_3/mmc", "spin": "none, so any magnetic order is left out", "terminating_element": null, "segregated_element": null, "method": "Periodic cells of alternating semiconductor and contact, each with two interfaces and its own orientation of the contact, which takes the strain. The learned potential PET-MAD chose each cell's endings and arrangement. Our DFT code then relaxed all but the semiconductor's middle in r²SCAN (PAW, 480 eV). A barrier joins r²SCAN's Fermi level to the bulk's HSE06 band edges through the electrostatic potential in that middle, with spin–orbit coupling in the valence edge. It and the interface energy are means of the cell's two interfaces. The interface energy is against the bulk semiconductor and the strained contact, whose strain energy is the learned potential's, at the chemical potentials given, which are in the middle of any range that is left free, and against the pure element for any added atoms. That with no reservoir has each cell at the potentials that favour it least, of those that the two crystals allow. A relaxation has settled once its forces are under 0.12 eV/Å and the next step promises under 0.03 eV, or once they are under 0.35 eV/Å and two steps have gained under 0.03 eV.", "check_against_measurements": {"summary": "This method failed its comparison with measurements on such contacts. Against published hole barriers of 38 contacts on bare or terminated diamond, it was 0.62 eV off (root mean square), and 0.31 eV too high on average. The difference between two contacts or terminations was 0.66 eV off, which ties with the 0.67 eV of predicting none. Compounds and interface energies are unchecked. That comparison came before terminated faces were made to keep their order, and a rerun of most of those cases was no better. The calculated gap is 5.30 eV, against a measured 5.47 (as quoted by Baumann and Nemanich, Journal of Applied Physics 83, 2072, 1998). So these values are this method's, and aren't known to be a real contact's.", "properties": {}}, "notes": ["with one cell, the barrier is that of the arrangement found, and another search could give a different one", "every interface is clean and at 0 K; the search lets the outer 3 to 4 Å of each crystal mix, which for a reactive metal can take up most or all of the contact, as that may be only 11 Å thick", "the search is short and can miss the lowest arrangement, and the barriers have no image lowering or band bending", "the k-mesh is shifted to leave out the zone's centre, so states at a band's very edge aren't sampled; a negative barrier means that the Fermi level lies in the band, and its size is rough", "VASP supplied the band edges' small steps from the k-mesh to the true extrema, and the spin–orbit shift"], "electron_barrier_eV": 4.42, "hole_barrier_eV": 0.87, "hse06_band_gap_eV": 5.3, "interface_energy_J_per_m2": 4.09, "interface_energy_with_no_reservoir_J_per_m2": 4.42, "values_are": "means over the cells", "cells_without_a_result": 0, "barrier_standard_error_eV": 0.14, "barrier_standard_error_is": "from the 0.14 eV by which such a contact's cells usually scatter", "chemical_potentials_against_the_elements_eV": {"C": 0.0, "Ru": -0.45, "B": -0.3}, "cells": [{"contact_face": "(0001)", "contact_strains_percent": [-0.1, -2.1], "area_angstrom2": 35.9, "formula": "C96B40Ru30", "electron_barrier_eV": 4.42, "hole_barrier_eV": 0.87, "interface_energy_J_per_m2": 4.09, "k_mesh": [6, 4, 1], "largest_force_eV_per_angstrom": 0.266, "relaxation_settled": true, "thickest_mixed_layer_angstrom": 0.0, "contact_atoms": 70, "contact_atoms_over_3.6_angstrom_from_the_semiconductors": 52, "structure_from_the_learned_potential": {"lattice_angstrom": [[-5.035, 0.0, 0.0], [-2.518, -7.121, 0.0], [2.809, 2.444, 34.073]], "species": ["B", "B", "B", "B", "B", "B", "B", "B", "B", "B", "Ru", "Ru", "Ru", "Ru", "Ru", "C", "C", "C", "C", "C", "C", "C", "C", "C", "C", "C", "C", "C", "C", "C", "C", "C", "C", "C", "C", "C", "C", "C", "C", "C", "C", "C", "C", "C", "C", "C", "C", "C", "C", "C", "C", "C", "C", "C", "C", "C", "C", "C", "C", "C", "C", "C", "C", "C", "C", "C", "C", "C", "C", "C", "C", "C", "C", "C", "C", "C", "C", "C", "C", "C", "C", "C", "C", "C", "C", "C", "C", "C", "C", "C", "C", "C", "C", "C", "C", "C", "C", "C", "C", "C", "C", "C", "C", "C", "C", "C", "C", "C", "C", "C", "C", "Ru", "Ru", "Ru", "Ru", "Ru", "B", "B", "B", "B", "B", "B", "B", "B", "B", "B", "Ru", "Ru", "Ru", "Ru", "Ru", "B", "B", "B", "B", "B", "Ru", "Ru", "Ru", "Ru", "Ru", "B", "B", "B", "B", "B", "B", "B", "B", "B", "B", "Ru", "Ru", "Ru", "Ru", "Ru", "B", "B", "B", "B", "B", "Ru", "Ru", "Ru", "Ru", "Ru"], "cartesian_positions_angstrom": [[-1.812, -2.384, -11.007], [-4.321, -3.805, -10.996], [-1.8, -5.239, -10.996], [-4.309, -0.972, -10.982], [-4.322, -6.652, -10.937], [-6.001, -3.792, -10.204], [-3.466, -5.23, -10.185], [-0.948, -0.943, -10.174], [-3.461, -2.417, -10.178], [-5.984, -6.671, -10.168], [-1.792, -5.199, -8.876], [-1.727, -2.351, -8.872], [-4.392, -3.877, -8.86], [-4.329, -0.966, -8.85], [-4.324, -6.653, -8.762], [-2.484, -0.879, -6.885], [-3.814, -5.358, -6.875], [-1.264, -1.736, -6.86], [-5.02, -4.496, -6.866], [-2.532, -4.556, -6.861], [-3.77, -1.673, -6.842], [-5.027, -0.945, -6.836], [-6.296, -5.263, -6.836], [-2.522, -3.548, -5.699], [-3.764, -2.682, -5.7], [-1.263, -2.687, -5.676], [-5.025, -3.546, -5.679], [-6.297, -6.238, -5.673], [-2.522, -7.098, -5.664], [-5.034, -7.103, -5.659], [-3.784, -6.25, -5.65], [-2.521, -4.451, -4.415], [-3.774, -1.773, -4.41], [-2.515, -0.886, -4.402], [-6.295, -5.331, -4.403], [-5.035, -0.89, -4.407], [-5.035, -4.445, -4.407], [-1.258, -1.784, -4.408], [-3.779, -5.334, -4.405], [-5.036, -3.561, -3.147], [-6.294, -6.231, -3.147], [-2.518, -3.561, -3.147], [-3.777, -6.231, -3.147], [-2.518, 0.0, -3.147], [-3.777, -2.67, -3.147], [0.0, 0.0, -3.147], [-1.259, -2.67, -3.147], [-3.777, -1.78, -1.888], [-5.036, -4.451, -1.888], [-1.259, -1.78, -1.888], [-2.518, -4.451, -1.888], [-3.777, -5.341, -1.888], [-2.518, -0.89, -1.888], [-6.294, -5.341, -1.888], [-5.036, -0.89, -1.888], [-2.518, 0.0, -0.629], [-3.777, -2.67, -0.629], [0.0, 0.0, -0.629], [-1.259, -2.67, -0.629], [-2.518, -3.561, -0.629], [-3.777, -6.231, -0.629], [-5.036, -3.561, -0.629], [-6.294, -6.231, -0.629], [-3.777, -5.341, 0.629], [-2.518, -0.89, 0.629], [-6.294, -5.341, 0.629], [-5.036, -0.89, 0.629], [-1.259, -1.78, 0.629], [-2.518, -4.451, 0.629], [-3.777, -1.78, 0.629], [-5.036, -4.451, 0.629], [-2.518, -3.561, 1.888], [-3.777, -6.231, 1.888], [-5.036, -3.561, 1.888], [-6.294, -6.231, 1.888], [0.0, 0.0, 1.888], [-1.259, -2.67, 1.888], [-2.518, 0.0, 1.888], [-3.777, -2.67, 1.888], [-1.259, -1.78, 3.147], [-2.518, -4.451, 3.147], [-3.777, -1.78, 3.147], [-5.036, -4.451, 3.147], [-6.294, -5.341, 3.147], [-5.036, -0.89, 3.147], [-3.777, -5.341, 3.147], [-2.518, -0.89, 3.147], [-3.775, -2.68, 4.396], [-5.033, -3.555, 4.407], [-2.514, -3.565, 4.402], [-5.035, -7.115, 4.405], [-1.256, -2.678, 4.397], [-2.51, -7.114, 4.409], [-6.286, -6.223, 4.404], [-3.774, -6.234, 4.414], [-3.762, -1.763, 5.644], [-2.522, -0.906, 5.648], [-5.024, -0.906, 5.67], [-2.524, -4.462, 5.67], [-1.257, -1.755, 5.662], [-6.286, -5.32, 5.671], [-3.786, -5.317, 5.697], [-5.026, -4.459, 5.693], [-2.52, -7.058, 6.838], [-1.247, -2.737, 6.822], [-3.781, -6.337, 6.831], [-5.02, -3.461, 6.857], [-6.289, -6.264, 6.864], [-3.736, -2.66, 6.867], [-2.519, -3.52, 6.867], [-2.555, -0.008, 6.876], [-3.164, -1.365, 8.756], [-3.169, -7.067, 8.855], [-5.77, -5.682, 8.868], [-3.105, -4.159, 8.865], [-5.7, -2.839, 8.87], [-1.508, -1.364, 10.166], [-4.032, -5.62, 10.18], [-6.546, -7.093, 10.174], [-4.022, -2.8, 10.184], [-6.532, -4.241, 10.204], [-3.171, -1.382, 10.934], [-3.185, -7.065, 10.982], [-5.692, -2.797, 10.989], [-3.175, -4.23, 10.997], [-5.683, -5.65, 11.002], [-6.536, -7.079, 12.392], [-4.02, -5.646, 12.418], [-6.537, -4.225, 12.413], [-4.016, -2.795, 12.402], [-1.508, -1.372, 12.397], [-3.177, -7.071, 13.812], [-5.7, -5.648, 13.817], [-3.179, -4.217, 13.82], [-5.696, -2.793, 13.813], [-3.177, -1.371, 13.809], [-6.54, -7.069, 15.235], [-4.024, -5.644, 15.242], [-6.541, -4.22, 15.242], [-4.023, -2.795, 15.237], [-1.504, -1.372, 15.235], [-3.179, -7.067, 16.644], [-5.698, -5.643, 16.647], [-3.18, -4.219, 16.648], [-5.697, -2.795, 16.645], [-3.179, -1.371, 16.643], [-6.549, -7.068, 17.426], [-4.032, -5.644, 17.43], [-1.514, -4.219, 17.43], [-4.031, -2.795, 17.427], [-1.513, -1.371, 17.425], [-3.187, -7.068, 18.832], [-5.706, -5.644, 18.838], [-3.188, -4.22, 18.838], [-5.705, -2.796, 18.835], [-3.187, -1.372, 18.83], [-6.542, -7.062, 20.254], [-4.029, -5.639, 20.258], [-6.546, -4.218, 20.261], [-4.028, -2.796, 20.258], [-1.508, -1.371, 20.25], [-3.188, -7.068, 21.658], [-5.704, -5.635, 21.682], [-3.18, -4.222, 21.678], [-5.708, -2.797, 21.672], [-3.186, -1.368, 21.66]]}, "structure_relaxed_in_r2scan": {"lattice_angstrom": [[-5.035, 0.0, 0.0], [-2.518, -7.121, 0.0], [2.716, 2.394, 34.071]], "species": ["B", "B", "B", "B", "B", "B", "B", "B", "B", "B", "Ru", "Ru", "Ru", "Ru", "Ru", "C", "C", "C", "C", "C", "C", "C", "C", "C", "C", "C", "C", "C", "C", "C", "C", "C", "C", "C", "C", "C", "C", "C", "C", "C", "C", "C", "C", "C", "C", "C", "C", "C", "C", "C", "C", "C", "C", "C", "C", "C", "C", "C", "C", "C", "C", "C", "C", "C", "C", "C", "C", "C", "C", "C", "C", "C", "C", "C", "C", "C", "C", "C", "C", "C", "C", "C", "C", "C", "C", "C", "C", "C", "C", "C", "C", "C", "C", "C", "C", "C", "C", "C", "C", "C", "C", "C", "C", "C", "C", "C", "C", "C", "C", "C", "C", "Ru", "Ru", "Ru", "Ru", "Ru", "B", "B", "B", "B", "B", "B", "B", "B", "B", "B", "Ru", "Ru", "Ru", "Ru", "Ru", "B", "B", "B", "B", "B", "Ru", "Ru", "Ru", "Ru", "Ru", "B", "B", "B", "B", "B", "B", "B", "B", "B", "B", "Ru", "Ru", "Ru", "Ru", "Ru", "B", "B", "B", "B", "B", "Ru", "Ru", "Ru", "Ru", "Ru"], "cartesian_positions_angstrom": [[-1.768, -2.362, -11.012], [-4.266, -3.778, -10.973], [-1.75, -5.223, -11.004], [-4.26, -0.953, -10.979], [-4.27, -6.62, -10.961], [-5.96, -3.778, -10.214], [-3.42, -5.187, -10.188], [-0.915, -0.922, -10.196], [-3.412, -2.39, -10.186], [-5.932, -6.667, -10.202], [-1.714, -5.216, -8.88], [-1.679, -2.339, -8.873], [-4.344, -3.831, -8.823], [-4.305, -0.926, -8.838], [-4.285, -6.633, -8.812], [-2.497, -0.896, -6.872], [-3.8, -5.344, -6.859], [-1.266, -1.755, -6.859], [-5.022, -4.479, -6.85], [-2.528, -4.523, -6.841], [-3.779, -1.703, -6.83], [-5.033, -0.945, -6.833], [-6.302, -5.266, -6.831], [-2.521, -3.536, -5.685], [-3.777, -2.692, -5.682], [-1.263, -2.686, -5.67], [-5.034, -3.538, -5.668], [-6.291, -6.246, -5.677], [-2.513, -7.1, -5.67], [-5.029, -7.1, -5.662], [-3.775, -6.257, -5.652], [-2.518, -4.453, -4.406], [-3.774, -1.776, -4.401], [-2.517, -0.892, -4.402], [-6.293, -5.334, -4.408], [-5.035, -0.893, -4.407], [-5.035, -4.446, -4.406], [-1.26, -1.783, -4.408], [-3.778, -5.334, -4.402], [-5.036, -3.561, -3.147], [-6.294, -6.231, -3.147], [-2.518, -3.561, -3.147], [-3.777, -6.231, -3.147], [-2.518, 0.0, -3.147], [-3.777, -2.67, -3.147], [0.0, 0.0, -3.147], [-1.259, -2.67, -3.147], [-3.777, -1.78, -1.888], [-5.036, -4.451, -1.888], [-1.259, -1.78, -1.888], [-2.518, -4.451, -1.888], [-3.777, -5.341, -1.888], [-2.518, -0.89, -1.888], [-6.294, -5.341, -1.888], [-5.036, -0.89, -1.888], [-2.518, 0.0, -0.629], [-3.777, -2.67, -0.629], [0.0, 0.0, -0.629], [-1.259, -2.67, -0.629], [-2.518, -3.561, -0.629], [-3.777, -6.231, -0.629], [-5.036, -3.561, -0.629], [-6.294, -6.231, -0.629], [-3.777, -5.341, 0.629], [-2.518, -0.89, 0.629], [-6.294, -5.341, 0.629], [-5.036, -0.89, 0.629], [-1.259, -1.78, 0.629], [-2.518, -4.451, 0.629], [-3.777, -1.78, 0.629], [-5.036, -4.451, 0.629], [-2.518, -3.561, 1.888], [-3.777, -6.231, 1.888], [-5.036, -3.561, 1.888], [-6.294, -6.231, 1.888], [0.0, 0.0, 1.888], [-1.259, -2.67, 1.888], [-2.518, 0.0, 1.888], [-3.777, -2.67, 1.888], [-1.259, -1.78, 3.147], [-2.518, -4.451, 3.147], [-3.777, -1.78, 3.147], [-5.036, -4.451, 3.147], [-6.294, -5.341, 3.147], [-5.036, -0.89, 3.147], [-3.777, -5.341, 3.147], [-2.518, -0.89, 3.147], [-3.776, -2.673, 4.401], [-5.034, -3.558, 4.408], [-2.518, -3.565, 4.406], [-5.035, -7.116, 4.403], [-1.258, -2.674, 4.406], [-2.516, -7.116, 4.407], [-6.29, -6.225, 4.408], [-3.778, -6.234, 4.408], [-3.771, -1.756, 5.654], [-2.521, -0.909, 5.659], [-5.035, -0.91, 5.672], [-2.52, -4.471, 5.671], [-1.261, -1.762, 5.675], [-6.287, -5.324, 5.676], [-3.778, -5.32, 5.687], [-5.029, -4.472, 5.689], [-2.516, -7.065, 6.836], [-1.25, -2.745, 6.824], [-3.77, -6.308, 6.835], [-5.022, -3.481, 6.838], [-6.283, -6.261, 6.861], [-3.748, -2.666, 6.859], [-2.528, -3.535, 6.855], [-2.533, 0.004, 6.872], [-3.208, -1.387, 8.812], [-3.186, -7.103, 8.847], [-5.818, -5.685, 8.869], [-3.146, -4.195, 8.834], [-5.774, -2.821, 8.875], [-1.558, -1.359, 10.202], [-4.078, -5.64, 10.191], [-6.577, -7.104, 10.197], [-4.068, -2.838, 10.191], [-6.569, -4.251, 10.215], [-3.22, -1.407, 10.963], [-3.23, -7.075, 10.986], [-5.738, -2.804, 11.001], [-3.225, -4.25, 10.983], [-5.72, -5.666, 11.009], [-6.582, -7.092, 12.401], [-4.056, -5.662, 12.428], [-6.584, -4.243, 12.414], [-4.059, -2.813, 12.41], [-1.551, -1.388, 12.413], [-3.22, -7.093, 13.828], [-5.733, -5.671, 13.828], [-3.22, -4.244, 13.832], [-5.737, -2.818, 13.822], [-3.22, -1.399, 13.824], [-6.582, -7.09, 15.236], [-4.063, -5.665, 15.244], [-6.58, -4.241, 15.24], [-4.065, -2.816, 15.239], [-1.547, -1.392, 15.239], [-3.219, -7.09, 16.648], [-5.737, -5.666, 16.651], [-3.219, -4.241, 16.649], [-5.737, -2.816, 16.649], [-3.22, -1.394, 16.648], [-6.588, -7.089, 17.421], [-4.071, -5.665, 17.425], [-1.552, -4.24, 17.424], [-4.071, -2.817, 17.423], [-1.554, -1.392, 17.423], [-3.227, -7.09, 18.83], [-5.743, -5.664, 18.836], [-3.225, -4.242, 18.833], [-5.742, -2.817, 18.833], [-3.227, -1.394, 18.832], [-6.592, -7.084, 20.244], [-4.07, -5.662, 20.246], [-6.587, -4.234, 20.248], [-4.072, -2.816, 20.25], [-1.552, -1.39, 20.241], [-3.235, -7.094, 21.647], [-5.743, -5.663, 21.671], [-3.221, -4.246, 21.659], [-5.75, -2.82, 21.662], [-3.223, -1.391, 21.657]]}}], "notes_on_the_results": {"notes": ["the search could add or remove atoms at the chemical potentials given, as if from a reservoir, and the interface energy includes what that gained; had the two crystals been their only source, with pure elements left over, the same cells would give 4.42 J/m², or less if those elements reacted in turn"]}, "run_times": ["structure search with the learned potential PET-MAD (166 atoms): 1,276 s on 16 vCPUs (AMD EPYC).", "r²SCAN relaxation in our DFT code (166 atoms): 480 s on 16 vCPUs (Intel Xeon).", "r²SCAN single point in our DFT code (166 atoms): 415 s on 16 vCPUs (AMD EPYC)."]}